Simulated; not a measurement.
{"formula": "Hf3Pd4Sb4", "space_group": "I-42m", "property": "orbital make-up of the electronic states", "method": {"name": "r²SCAN, with Löwdin's projections of the states", "program": "our DFT code", "known_error": "In our tests on 61 crystals, our DFT code and VASP agreed within 0.05 eV on a centre and 1 point on a share nine times in ten, but another choice of orbitals often changes a share by 10 to 60% of itself, and typically moves a centre by 0.1 eV, or by 0.3 for an early metal's d and 0.7 for a metal's p."}, "notes": ["Our DFT code projects the states on free atoms' orbitals, made orthogonal by Löwdin's method, and our own script averages over energy, so counts and shares are approximate.", "A shell's centre is the mean energy of the middle 80% of its filled states, over all its element's atoms, and its marks are the means around their 10% and 90% points. Its count includes its share of the bonds, so a formally empty shell has one too.", "Energies are from the valence-band top, and states are counted down to −12 eV, or −17 for Hf 5d, Sb 5s and Sb 5p. A shell may have gaps between its marks, so its centre is a mean and needn't be a level. Weight in a distant band can pull a mark far out, and the centre too.", "The shares of the highest filled and the lowest empty state are means over any states that are degenerate with them. Those within 0.3 eV can differ, since a flatter band nearby can outweigh that state.", "The rest of the states lies in shells that aren't named, such as most elements' outer s, or in no orbital, as between the atoms. Most metals' empty p shells aren't projected on, so their neighbours' counts and shares take in part of that weight.", "These states are calculated without spin–orbit coupling, which would split Hf 5d and Sb 5p."], "caution": "The crystal's structure or ground state is in some doubt; see the notes after the results.", "values": {"filled_shells": {"Hf 5d": {"electrons_per_atom": 2.9, "centre_eV": -2.67, "lower_mark_eV": -6.7, "upper_mark_eV": -0.5}, "Pd 4d": {"electrons_per_atom": 9.2, "centre_eV": -4.0, "lower_mark_eV": -5.2, "upper_mark_eV": -2.4}, "Sb 5s": {"electrons_per_atom": 1.5, "centre_eV": -9.78, "lower_mark_eV": -10.7, "upper_mark_eV": -5.0}, "Sb 5p": {"electrons_per_atom": 3.7, "centre_eV": -3.08, "lower_mark_eV": -5.5, "upper_mark_eV": -0.8}}, "shares_within_0.3_eV_of_the_valence_band_top_percent": {"Hf 5d": 57, "Sb 5p": 29, "Pd 4d": 7, "the rest": 6}, "shares_within_0.3_eV_of_the_conduction_band_bottom_percent": {"Hf 5d": 50, "Pd 4d": 21, "Sb 5p": 20, "Sb 5s": 3, "the rest": 6}, "shares_of_the_highest_filled_state_percent": {"Hf 5d": 81, "Sb 5p": 12, "Pd 4d": 2, "the rest": 5}, "shares_of_the_lowest_empty_state_percent": {"Hf 5d": 36, "Pd 4d": 26, "Sb 5p": 18, "Sb 5s": 10, "the rest": 11}}, "structure": {"cell": {"a": 6.326, "c": 12.442}, "sites": [["Hf", "2a", 0, 0, 0], ["Hf", "4d", 0, 0.5, 0.25], ["Pd", "8i", 0.2393, 0.2393, 0.1292], ["Sb", "4c", 0, 0.5, 0], ["Sb", "4e", 0, 0, 0.2608]], "relaxed_in": "r²SCAN", "starting_structure": "a calculated one from the Open Quantum Materials Database"}, "ground_state": {"method": "r²SCAN", "program": "our DFT code", "energy_above_hull_meV_per_atom": 0, "magnetic_order": "none"}, "notes_on_the_results": {"notes": ["The remaining notes are on the crystal's structure and ground state.", "Without spin–orbit coupling, a narrow gap in r²SCAN of a compound of Sb, Te, Hg or Tl can be too wide as well as too narrow."]}, "run_times": {"this_property": ["Our DFT code, r²SCAN single point with density of states (11 atoms, 5×5×5 k-mesh, 10×10×10 k-mesh for the density of states): 46 s on 16 vCPUs (AMD EPYC)."]}}